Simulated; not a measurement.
{"formula": "Ti2TaZn", "space_group": "P4/mmm", "property": "plasma frequency and Fermi velocity", "method": {"name": "r²SCAN", "program": "The DFT code and BoltzTraP2 26.3.1", "known_error": "In our tests on 28 metals, its plasma frequencies missed the measured ones by 13% in the median and were mostly too high, most of all in the magnets Fe and FeSn, at 1.7 and 2.6 times the measured."}, "notes": ["BoltzTraP2 interpolated the bands from 1296 irreducible k-points. The sums over the Fermi surface are at 300 K, without spin–orbit coupling. The plasma frequency is Drude's, unscreened. All electrons are taken to have one mean free path λ, which isn't calculated. Correlations that make electrons heavier are left out.", "These are the figures of the magnetic order that is given, and can change much with that order.", "The remaining notes are on the crystal's structure and ground state.", "r²SCAN can give a metal moments that are too large, or that the real one lacks, and can choose the wrong order."], "caution": "The crystal's structure or ground state is in some doubt; see the notes after the results.", "values": {"plasma_frequency_eV": 4.59, "rms_fermi_velocity_1e5_m_per_s": 3.49, "resistivity_times_mean_free_path_1e-16_ohm_m2": 9.15, "lowest_plasma_frequency_eV": 3.24, "highest_plasma_frequency_eV": 5.14, "resistivity_times_mean_free_path_along_best_axis_1e-16_ohm_m2": 7.29, "resistivity_times_mean_free_path_along_worst_axis_1e-16_ohm_m2": 18.6, "spin_polarisation_of_current_percent": 14}, "structure": {"cell": {"a": 2.786, "c": 8.583}, "sites": [["Ti", "2g", 0, 0, 0.2673], ["Ta", "1c", 0.5, 0.5, 0], ["Zn", "1d", 0.5, 0.5, 0.5]], "relaxed_in": "r²SCAN", "starting_structure": "a calculated one from the Alexandria database"}, "ground_state": {"method": "r²SCAN", "program": "dft", "energy_above_hull_meV_per_atom": 58, "magnetic_order": "ferromagnetic", "kind_of_order_is_decided_in_this_method": false}, "notes_on_the_results": {"notes": ["The plasma frequency is 5.14 eV in the ab plane and 3.24 along c, with a root mean square of 4.59.", "The resistivity times λ is 7.29 × 10⁻¹⁶ Ω m² in the ab plane and 18.6 along c, with a harmonic mean of 9.15.", "The mean plasma frequency is 3.47 eV for the majority spin and 3.02 eV for the minority spin, which add in squares. In these sums the two spins have 0.65 and 0.46 states per eV and atom, with root-mean-square velocities of 3.44 and 3.56 × 10⁵ m/s. With one relaxation time, the current's spin polarisation is 14%, in favour of the majority spin.", "The remaining notes are on the crystal's structure and ground state.", "The crystal's relaxation began in space group C2/m with 4 atoms in the primitive cell, and ended within 0.03 Å of the higher symmetry of space group P4/mmm.", "The magnetic order is undecided, since the lowest states are too close to rank with confidence."]}, "run_times": {"this_property": ["r²SCAN single point with band energies, 5 runs (4 atoms, 3,200 k-points, spin-polarised): from 24 s (bands at 535 k-points) to 37 s (bands at 1,296 k-points) on 16 vCPUs (Intel Xeon), summing to 2.5 min.", "BoltzTraP2, band interpolation and Boltzmann transport, 3 runs (4 atoms, 10 bands): from 12 s (535 irreducible k-points) to 18 s (1,296 irreducible k-points) on 4 vCPUs (AMD EPYC), summing to 46 s.", "Together these used 44 vCPU-minutes."]}}